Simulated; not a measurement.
{"formula": "MgVSn4", "space_group": "I4/mcm", "property": "magnetocrystalline anisotropy and orbital moments", "method": {"name": "r²SCAN with spin–orbit coupling, in the projected form, by second variation, summed by tetrahedra", "program": "dft", "known_error": "On 20 ferromagnetic metals in our tests, given their measured structures and orders, it had the measured easy direction for 16 and the anisotropy constant within a factor of two for 10, but another order can reverse its sign. r²SCAN has no unique form for spins that can tilt. On 60 random magnets with small cells, in the DFT code but with smearing, older PAW data and coarser k-meshes, the spin–orbit part in its multicollinear form, which we trust less, differed from the projected form's by a median of 21%, and had the other sign for 6. In the projected form, second variation came within 10% of self-consistent runs for 56 of the 58 of those that had both."}, "notes": ["The anisotropy field is 2K/M, the magnetic hardness is √(K/μ₀M²), and the bound on the energy product is for a coercivity as large as that field.", "The anisotropy is for 0 K, and includes the dipolar energy. We haven't tested the orbital moments against measurements.", "The remaining notes are on the crystal's structure and ground state.", "r²SCAN puts grey tin, the reference for Sn, about 0.1 eV per atom too far below white tin, the metal (against the real difference in Mehl et al., arXiv:2010.07168). So a metal's formation energy can be about 0.1 eV too high for each Sn atom, as our fit to measured intermetallics also finds, with a wide scatter. That changes its energy above the hull only where elemental Sn is a competing phase.", "r²SCAN can give a metal moments that are too large, or that the real one lacks, and can choose the wrong order."], "values": {"anisotropy_constant_MJ_per_m3": 1.94, "anisotropy_energy_meV_per_magnetic_atom": 1.7, "easy_axis": "c", "direction_is_clear_of_the_k_point_error": true, "anisotropy_field_T": 21, "magnetic_hardness_parameter": 6.83, "bound_on_the_energy_product_kJ_per_m3": 10, "spin_magnetisation_T": 0.23, "orbital_moments_μB": {"spins along c": {"V": -0.037}, "spins along a": {"V": -0.031}}}, "structure": {"cell": {"a": 6.901, "c": 11.62}, "sites": [["Mg", "4c", 0, 0, 0], ["V", "4a", 0, 0, 0.25], ["Sn", "16l", 0.156, 0.656, 0.1379]], "relaxed_in": "r²SCAN", "starting_structure": "a calculated one from the Alexandria database"}, "ground_state": {"method": "r²SCAN", "program": "dft", "energy_above_hull_meV_per_atom": 85, "magnetic_order": "ferromagnetic"}, "notes_on_the_results": {"notes": ["Spin–orbit coupling is added to the collinear state by second variation. In r²SCAN the spin moments within atomic spheres are V 2.34 μB.", "The easy axis is c. Spins at right angles to it, along a, cost 1.67 meV per magnetic atom more, so K = 1.94 MJ/m³, to within about 0.03 from the k-points and how they are summed.", "In meV per magnetic atom, the energy along a less that along c is made of +1.64 from spin–orbit coupling in second variation with smearing, +0.04 from removing the smearing and −0.01 from the dipolar fields between the atoms (without a sample's shape). Half the change in each element's spin–orbit energy is Mg +0.00, V +0.04, Sn +1.55. That splits what two elements cause together equally between them, and would add up to the first part if second order were exact.", "Orbital moments are means over a site's atoms, projected on orthogonalised (Löwdin) atomic orbitals, in second variation, and positive where parallel to the atom's spin.", "The dipolar part is summed over the spin density of the run without spin–orbit coupling. It leaves out each atom's field on itself, taking an atom to be all the points that lie nearest to it.", "In its projected form, r²SCAN sees the spin density only along the direction that is being tested, so a tilt of the spins away from that direction has no exchange field.", "The finest k-mesh has 1,024 points. The directions' energies are summed on it by tetrahedra, which have no smearing but converge more slowly with the k-mesh. The density, the spin and orbital moments and the elements' shares have a Gaussian smearing of 0.1 eV. The PAW data and the cutoff, of 429 eV, are the defaults of the DFT code."]}, "run_times": {"this_property": ["r²SCAN single point (12 atoms, 128 k-points, spin-polarised): 40 s on 4 vCPUs (Intel Xeon).", "NumPy and SciPy, dipolar sum over the spin density: 16 s on 4 vCPUs (Intel Xeon).", "r²SCAN single point with force-theorem magnetic anisotropy, continued from the converged state, 2 runs (12 atoms, 128 k-points, spin-polarised): 1.9 min and 6.2 min (1,024-point k-mesh for the non-self-consistent bands) on 4 vCPUs (Intel Xeon).", "Together these used 36 vCPU-minutes."]}}